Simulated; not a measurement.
{"formula": "TaCr3Pt12", "space_group": "P4/mmm", "property": "Bader charges", "method": {"name": "r²SCAN, with Bader's analysis of the density", "program": "our DFT code", "known_error": "In our tests on over 100 crystals, our DFT code's and VASP's mean charges of an element differed by 0.01 e in the median, and by about 0.3 e at most, in perchlorates, where our DFT code's match a calculation with all the electrons."}, "notes": ["Sites are numbered by element in the order of the structure's list, and are given only where an element's atoms differ by 0.05 e or more.", "A Bader charge is not an oxidation state: in a salt it's usually smaller, and in an alloy it also counts how the atoms share the space.", "Our own script averages the atoms' charges, and gives any maximum of the density on a bond between two like atoms of a non-metal or metalloid to those atoms.", "Electrons between the atoms, as in an electride, count as an atom's unless the density has a maximum there.", "The values leave out spin–orbit coupling.", "The remaining notes are on the crystal's structure and ground state.", "r²SCAN puts the magnetic metals Cr, Fe and Co too low in energy beside many of their compounds, so one that has been made can seem unstable, most of all where that element is among its competing phases.", "r²SCAN can give a metal moments that are too large, or that the real one lacks, and can choose the wrong order."], "structure": {"cell": {"a": 3.922, "c": 15.654}, "sites": [["Ta", "1a", 0, 0, 0], ["Cr", "1b", 0, 0, 0.5], ["Cr", "2g", 0, 0, 0.2563], ["Pt", "1c", 0.5, 0.5, 0], ["Pt", "1d", 0.5, 0.5, 0.5], ["Pt", "2h", 0.5, 0.5, 0.251], ["Pt", "4i", 0, 0.5, 0.1245], ["Pt", "4i", 0, 0.5, 0.3769]], "relaxed_in": "r²SCAN", "starting_structure": "a guess, made by putting other elements into another crystal's structure, and relaxing or resizing it with learned potentials"}, "values": {"mean_charges_e": {"Ta": 1.88, "Cr": 1.17, "Pt": -0.45}, "charges_of_unlike_sites_e": {"Pt1": -0.56, "Pt2": -0.37, "Pt3": -0.44, "Pt4": -0.49, "Pt5": -0.41}, "mean_basin_volumes_Å3": {"Ta": 11.4, "Cr": 9.6, "Pt": 16.7}}, "ground_state": {"method": "r²SCAN", "program": "our DFT code", "energy_above_hull_meV_per_atom": 10, "magnetic_order": "ferromagnetic"}, "run_times": {"this_property": ["Our DFT code, r²SCAN single point with Bader charges (16 atoms, 1,152 k-points, spin-polarised): 2.4 min on 16 vCPUs (Intel Xeon)."]}}